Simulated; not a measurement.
{"formula": "Mn5Co3", "space_group": "Cmmm", "property": "relaxed structure and formation energy", "method": {"name": "r²SCAN", "program": "dft", "known_error": "On magnetic metals in our tests, it missed measured formation enthalpies by 0.08 eV per atom and volumes by 2% on average. Its competing phases and elements may have used one too. Put on one zero, their energies agreed within 0.13 meV per atom in nine of ten, but about one magnetic run in fifty ended in another state."}, "notes": ["A learned potential took the relaxation's first steps, and DFT finished it. No distortion of lower symmetry was looked for, except any that an order of spins or orbitals brings, so the crystal may be unstable against one.", "The hull is built from a list of measured and predicted phases of these elements, in the same method. Most of those were relaxed by a learned potential and then loosely by DFT, which in a few left the potential's cell as it was.", "In our tests the cohesive energies of 22 transition metals missed by 0.4 eV per atom on average, and a compound carries its elements' errors in proportion.", "The states at the Fermi level are averaged over about 0.1 eV.", "A label such as Mn1 counts that element's sites, in the structure's order.", "The formation energy is relative to antiferromagnetic δ-Mn (lower in r²SCAN than its usual form) and ferromagnetic fcc Co (lower in r²SCAN than its usual form).", "Our list of phases has no other structure of this formula, so none was compared.", "r²SCAN puts the magnetic metals Cr, Fe and Co too low in energy beside many of their compounds, so one that has been made can seem unstable, most of all where that element is among its competing phases. In our tests, the formation energies of CoSb, Co₂P, Zr₂Co, HfCo₂, FeGe, FeSi and Cr₃Si lay about 0.1 to 0.2 eV per atom above measured ones, but those of Pt's alloys with Cr or Fe (CrPt₃, FePt, FePt₃ and Fe₃Pt) lay about as far below.", "r²SCAN can give a metal moments that are too large, or that the real one lacks, and can choose the wrong order.", "r²SCAN's large moments on Mn made several metals' volumes over 5% too large in our tests."], "caution": "Some of these results are doubtful; see the notes after them.", "structure": {"cell": {"a": 8.179, "b": 5.862, "c": 4.084}, "sites": [["Mn", "2a", 0, 0, 0], ["Mn", "4e", 0.25, 0.25, 0], ["Mn", "4j", 0, 0.2642, 0.5], ["Co", "2b", 0.5, 0, 0], ["Co", "4h", 0.2458, 0, 0.5]], "relaxed_in": "r²SCAN", "before_relaxation": {"source": "a calculated one from the Alexandria database", "space_group": "Cmmm", "cell": {"a": 6.989, "b": 7.04, "c": 3.519}, "sites": [["Mn", "2a", 0, 0, 0], ["Mn", "4e", 0.25, 0.25, 0], ["Mn", "4j", 0, 0.2536, 0.5], ["Co", "2b", 0.5, 0, 0], ["Co", "4h", 0.2531, 0, 0.5]]}}, "values": {"formation_energy_eV_per_atom": -0.164, "energy_above_hull_meV_per_atom": 53, "cohesive_energy_eV_per_atom": 3.95, "band_gap_eV": 0.0, "states_at_fermi_level_per_eV_per_atom": 0.25, "unenhanced_sommerfeld_coefficient_mJ_per_K2_per_mol_of_atoms": 0.59, "density_g_per_cm3": 7.66, "volume_Å3_per_atom": 12.24, "magnetic_order": "ferrimagnetic", "kind_of_order_is_decided_in_this_method": true, "net_moment_μB_per_formula_unit": 13.99, "dimensions_of_bonding": 3, "is_polar": false, "nearest_neighbours_Å": {"Mn–Co": 2.47, "Mn–Mn": 2.52}, "neighbours": {"Mn1": "8 Mn (4 at 2.52 and 4 at 2.56 Å) and 6 Co (4 at 2.87 and 2 at 2.93 Å)", "Mn2": "6 Co (4 at 2.51 and 2 at 2.52 Å) and 8 Mn (2 at 2.52, 4 at 2.89 and 2 at 2.93 Å)", "Mn3": "6 Co (2 at 2.47, 2 at 2.50 and 2 at 2.54 Å) and 7 Mn (2 at 2.56, 1 at 2.76 and 4 at 2.89 Å)", "Co1": "10 Mn (4 at 2.47, 4 at 2.52 and 2 at 2.93 Å) and 4 Co at 2.91 Å", "Co2": "10 Mn (8 at 2.50 to 2.54 and 2 at 2.87 Å) and 4 Co (2 at 2.91 and 2 at 2.93 Å)"}, "lowest_mixture_of_other_formulas": [{"formula": "Mn2Co", "space_group": "I4/mmm", "share_of_atoms": 0.875, "formation_energy_eV_per_atom": -0.227, "structure_is_from": "our own calculations"}, {"formula": "MnCo2", "space_group": "Cmmm", "share_of_atoms": 0.125, "formation_energy_eV_per_atom": -0.151, "structure_is_from": "our own calculations"}], "energy_above_that_mixture_meV_per_atom": 53}, "notes_on_the_results": {"notes": ["The crystal's relaxation moved far from the starting structure.", "Its electrons could fill whole bands, but these overlap the next by at least 0.78 eV."]}, "run_times": {"relaxation_and_ground_state": ["The learned potential PET-OMat, first guess at the structure, which DFT may not use (8 atoms): 7 s on 4 vCPUs (AMD EPYC).", "r²SCAN single point, 6 runs (8 atoms, spin-polarised): from 26 s (360 k-points, light settings) to 5.2 min (120 k-points) on 4 vCPUs, summing to 11 min.", "r²SCAN single point, 12 runs (spin-polarised, light settings): from 13 s (8 atoms, 360 k-points) to 94 s (16 atoms, 180 k-points) on one H100 GPU, summing to 7.0 min.", "r²SCAN single point, 11 runs (spin-polarised, light settings): from 52 s to 3.5 min (both of those: 8 atoms, 360 k-points) on 16 vCPUs, summing to 15 min.", "r²SCAN relaxation, 4 runs (8 atoms, spin-polarised): from 23 s (420 k-points, 4 steps) to 60 s (420 k-points, 12 steps) on 4 vCPUs, summing to 2.9 min.", "r²SCAN single point, 28 runs (spin-polarised): from 8 s (8 atoms, 350 k-points, light settings) to 98 s (16 atoms, 180 k-points, light settings) on 4 vCPUs, summing to 18 min.", "r²SCAN single point, 4 runs (16 atoms, 180 k-points, spin-polarised, light settings): 3 to 4 s each on one H100 GPU, summing to 13 s.", "r²SCAN single point, 2 runs (16 atoms, 180 k-points, spin-polarised, light settings): 18 to 24 s each on 16 vCPUs (AMD EPYC).", "r²SCAN single point, with its SCF unconverged, 18 runs (spin-polarised, light settings): from 91 s to 15 min (both of those: 8 atoms, 360 k-points) on 4 vCPUs, summing to 1.9 h.", "r²SCAN single point with band energies (8 atoms, 864 k-points, bands at 346 k-points, spin-polarised): 37 s on 16 vCPUs (AMD EPYC).", "r²SCAN single point with band energies, 4 runs (8 atoms, 864 k-points, spin-polarised): from 54 s (bands at 22 k-points) to 89 s (bands at 391 k-points) on 4 vCPUs, summing to 4.5 min.", "r²SCAN single point with band energies (8 atoms, 864 k-points, bands at 391 k-points, spin-polarised): 4 s on one H100 GPU.", "Together these used 14 vCPU-hours and 7.3 min of an H100."]}}